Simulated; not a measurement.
{"formula": "LaTe", "space_group": "Fm-3m", "property": "relaxed structure and ground state", "method": {"name": "r²SCAN+D4", "program": "dft", "in_general": "The crystal is relaxed with density functional theory in a plane-wave PAW code, using r²SCAN+D4, with spin. That is r²SCAN, a meta-GGA functional, with the D4 correction for dispersion forces. DFT starts from a learned potential's guess (PET-MAD or PET-OMat) where that lies near the starting structure, and from the starting structure too where the guess goes far. A few collinear magnetic orders are tried wherever a moment survives, and the relaxation keeps the starting symmetry unless such an order lowers it. All this is at 0 K, for perfectly ordered crystals, without zero-point energy, spin–orbit coupling or a Hubbard U. D4 adds an attraction between pairs of atoms, whose strength goes by their elements, their numbers of neighbours and their estimated charges, and a term for triples. For many elements the pairs' strength can change abruptly with the number of neighbours, which put steps of up to 40 meV per atom in the energies of their measured crystals as we scaled the cells. Such steps turned up with Be, Na, Mg, K, Ca, Cr, Mn, Fe, Co, Ni, Rb, Sr, Tc, Ru, Pd, In, Sn, Cs, Ba, Eu, Re, Os, Tl and Pb, though seldom with some of them. Smaller ones, of up to about 7 meV per atom, also turned up with some of the other elements, most often Mo and W."}, "structure": {"cell": {"a": 6.473}, "sites": [["La", "4a", 0, 0, 0], ["Te", "4b", 0.5, 0.5, 0.5]], "relaxed_in": "r²SCAN+D4", "starting_structure": "a measured one from the Crystallography Open Database", "before_relaxation": {"space_group": "Fm-3m", "cell": {"a": 6.436}, "sites": [["La", "4a", 0, 0, 0], ["Te", "4b", 0.5, 0.5, 0.5]]}}, "values": {"volume_Å3_per_atom": 33.9, "density_g_per_cm3": 6.53, "formation_energy_eV_per_atom": -1.847, "band_gap_eV": 0.0, "magnetic_order": "none"}, "measured": ["Measured at an unlisted temperature: a = 6.436 Å (Ramsey et al., Inorganic Chemistry 4, 1154, 1965; COD 4344351). The relaxed volume is 1.7% larger."], "notes_on_the_results": {"notes": ["Relaxed LaTe: space group Fm-3m, 2 atoms in the primitive cell, 33.90 Å³ per atom, 6.53 g/cm³", "Neighbours: La has 6 Te at 3.24 Å [LaTe₆ octahedron]. Te has 6 La at 3.24 Å.", "Formation energy: −1.847 eV per atom, from double hcp La (space group P6_3/mmc) and trigonal Te (space group P3_121).", "Magnetism: no moments. No lower state came from starting with parallel or opposed spins. The first, coarse run had moments, which died in the relaxation.", "Band gap (r²SCAN+D4): none, so it is a metal. The density of states at the Fermi level, averaged over about 0.1 eV, is 0.70 per eV per atom."]}, "run_times": {"this_calculation": ["r²SCAN+D4 single point, 8 runs: from 3 s (2 atoms, 1,024 k-points, light settings) to 8 s (4 atoms, 512 k-points, spin-polarised, light settings) on 4 vCPUs (Intel Xeon), summing to 43 s.", "r²SCAN+D4 relaxation, 3 runs (2 atoms): from 9 s (11×11×11 k-mesh, spin-polarised, 4 steps) to 10 s (15×15×15 k-mesh, 3 steps) on 4 vCPUs (Intel Xeon), summing to 29 s.", "r²SCAN+D4 single point with band energies (2 atoms, 9×9×9 k-mesh, bands at 108 k-points): 5 s on 4 vCPUs (AMD EPYC).", "Together these used 5.1 vCPU-minutes."]}}